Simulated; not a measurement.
{"formula": "Cs5K3Cl8", "space_group": "R-3m", "property": "orbital make-up of the electronic states", "method": {"name": "r²SCAN+rVV10, with Löwdin's projections of the states", "program": "our DFT code", "known_error": "In our tests on 61 crystals, our DFT code and VASP agreed within 0.05 eV on a centre and 1 point on a share nine times in ten, but another choice of orbitals often changes a share by 10 to 60% of itself, and typically moves a centre by 0.1 eV, or by 0.3 for an early metal's d and 0.7 for a metal's p."}, "notes": ["Our DFT code projects the states on free atoms' orbitals, made orthogonal by Löwdin's method, and our own script averages over energy, so counts and shares are approximate.", "A shell's centre is the mean energy of the middle 80% of its filled states, over all its element's atoms, and its marks are the means around their 10% and 90% points. Its count includes its share of the bonds, so a formally empty shell has one too.", "Energies are from the valence-band top, and states are counted down to −17 eV. A shell may have gaps between its marks, so its centre is a mean and needn't be a level. Weight in a distant band can pull a mark far out, and the centre too.", "The shares of the highest filled and the lowest empty state are means over any states that are degenerate with them. Those within 0.3 eV can differ, since a flatter band nearby can outweigh that state.", "The empty d shell of Cs isn't projected on, so the other atoms' shares take in part of that weight.", "These states are calculated without spin–orbit coupling, which would split Cs 5p.", "The remaining notes are on the crystal's structure and ground state.", "The gap of a halide in r²SCAN+rVV10 is typically 25 to 35% too narrow, by our tests."], "caution": "Some of these results are doubtful; see the notes after them.", "structure": {"cell": {"a": 9.399, "c": 23.323}, "sites": [["Cs", "3a", 0, 0, 0], ["Cs", "3b", 0, 0, 0.5], ["Cs", "9d", 0.5, 0, 0.5], ["K", "9e", 0.5, 0, 0], ["Cl", "6c", 0, 0, 0.259], ["Cl", "18h", 0.1597, 0.8403, 0.5902]], "relaxed_in": "r²SCAN+rVV10", "starting_structure": "a calculated one from the Alexandria database"}, "values": {"filled_shells": {"Cs 5p": {"electrons_per_atom": 6.0, "centre_eV": -5.95, "lower_mark_eV": -6.3, "upper_mark_eV": -5.5}, "K 3p": {"electrons_per_atom": 6.0, "centre_eV": -11.1, "lower_mark_eV": -11.2, "upper_mark_eV": -11.1}, "Cl 3p": {"electrons_per_atom": 5.8, "centre_eV": -0.45, "lower_mark_eV": -0.8, "upper_mark_eV": -0.2}}, "shares_within_0.3_eV_of_the_valence_band_top_percent": {"Cl 3p": 95, "the rest": 5}, "shares_within_0.3_eV_of_the_conduction_band_bottom_percent": {"Cl 3p": 2, "the rest": 98}, "shares_of_the_highest_filled_state_percent": {"Cl 3p": 94, "the rest": 6}, "shares_of_the_lowest_empty_state_percent": {"the rest": 100}}, "ground_state": {"method": "r²SCAN+rVV10", "program": "our DFT code", "energy_above_hull_meV_per_atom": 43, "magnetic_order": "none"}, "notes_on_the_results": {"notes": ["The highest energy at which Cs 5p holds most of the states is −5.46 eV, and the next band begins 4.45 eV above that. The highest energy at which K 3p holds most of the states is −11.01 eV, and the next band begins 4.60 eV above that.", "The rest of the states lies in shells that aren't named, such as most elements' outer s, or in no orbital, as between the atoms. At the conduction-band bottom it is so large that the named shells are a poor description. Most metals' empty p shells aren't projected on, so their neighbours' counts and shares take in part of that weight."]}, "run_times": {"this_property": ["Our DFT code, r²SCAN+rVV10 single point with density of states (16 atoms, 4×4×4 k-mesh, 8×8×8 k-mesh for the density of states): 56 s on 16 vCPUs (Intel Xeon)."]}}